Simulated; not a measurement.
{"formula": "NH6AsO4", "space_group": "I-42d", "property": "the elastic constants, and the bulk, shear and Young's moduli", "method": {"name": "small strains, starting from the crystal as relaxed in BLYP", "program": "our DFT code", "run_in": "BLYP", "as_run": ["Our DFT code strained the relaxed crystal, in BLYP."], "in_general": "The cell is strained slightly along each independent direction, its atoms are relaxed, and the elastic constants are read from the stresses, in the ground state's own method and magnetic order. The moduli are Hill's means for a dense polycrystal at 0 K. They say how a perfect crystal gives at first, and nothing of when it yields or breaks. Our DFT code, VASP or ABINIT gives the forces and stresses, and our own scripts fit the constants to them. Outside our DFT code they also relax the atoms, and they correct VASP's stress for its cutoff.", "caveats": ["In the real crystal, the H of each of the shortest hydrogen bonds lies in one of two places at random. Here it lies midway between them."]}, "notes": ["Our DFT code strained the relaxed crystal, in BLYP."], "caution": "Some of these results are doubtful; see the notes after them.", "values": {"bulk_modulus_in_GPa": null, "shear_modulus_in_GPa": null, "Young's_modulus_in_GPa": null}, "structure": {"cell": {"a": 7.577, "c": 8.739}, "sites": [["N", "4a", 0, 0, 0], ["H", "8d", 0.3434, 0.25, 0.125], ["H", "16e", 0.0197, 0.6114, 0.3174], ["As", "4b", 0, 0, 0.5], ["O", "16e", 0.0906, 0.6657, 0.8602]], "relaxed_in": "BLYP", "starting_structure": "a calculated one from the Materials Project"}, "notes_on_the_results": {"notes": ["Stiffness: a strain of about 1% moves atoms by up to 0.30 Å, and that cell ends about 11 meV per atom below the relaxed crystal. So the crystal is unstable, or only a small barrier keeps it from a lower structure, and there are no reliable elastic constants. Atoms of the site H1 move furthest, one of them roughly along b, under the strain ε₃ = +1%, ε₆ = −1.5% (x along a and y in the plane of a and b).", "A linear fit to the stresses all the same gives, in GPa, C₁₁ = 57.2, C₁₂ = 27.9, C₁₃ = 25.3, C₃₃ = 16.9, C₄₄ = 6.9, C₆₆ = 21.7 (atoms relaxed under strains of about 1%, x along a and y in the plane of a and b). Hill's mean of those gives a bulk modulus of 20.4 GPa and a shear modulus of 6.8 GPa. These numbers may be far off, and don't count as results.", "That fit includes the lower structure's stress, so its numbers aren't this crystal's."]}, "run_times": {"this_calculation": ["Our DFT code, BLYP relaxation in a fixed cell for the elastic constants, 4 runs (24 atoms, 72 k-points): from 45 s (19 steps) to 64 s (22 steps) on 16 vCPUs (AMD EPYC), summing to 3.6 min."]}}